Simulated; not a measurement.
{"formula": "ScRhPdBi", "space_group": "F-43m", "property": "optical response and colour of a metal", "method": {"name": "r²SCAN", "program": "dft", "known_error": "In our tests on 21 metals, its reflectance near 633 nm missed the measured one by 4 percentage points in the median, but by 19 to 28 in copper, TiN and AuAl₂, and in an earlier test by 38 in VN."}, "notes": ["The spectrum is that of independent particles, without local fields or spin–orbit coupling. The free electrons' damping isn't calculated, but taken as 0.1 eV. The transitions between bands are smeared by 0.1 eV, and their lifetimes, which would smooth peaks and dips, are left out.", "A reflectance is a flat surface's at normal incidence, and the colour is that of its mirror reflection in daylight. They and ε are means over polarisations. The film is free-standing and has that mean ε, and the sunlight is AM1.5G. The sphere is far smaller than the wavelength, and a value for a range is a mean over photon energy. The dip is the lowest clear local minimum from 390 to 750 nm, and its place is only rough.", "The lowest plasmon is taken as the first energy at which ε₁ rises through zero with an ε₂ under 2, or under 5 if that zero is sharp. The strongest peak of energy loss can lie far higher. Over 8 eV ε₁ often grazes zero, so the plasmon can be many eV wide, and another zero could have counted. Its energy hasn't been tested against measurement."], "values": {"unscreened_plasma_energy_of_free_electrons_eV": 4.66, "lowest_plasmon_eV": 12.92, "interband_onset_eV": null, "reflectance_percent": {"450 nm": 40, "550 nm": 45, "633 nm": 42, "650 nm": 43}, "permittivity_at_633_nm": {"ε1": 3.7, "ε2": 13}, "dip_in_reflectance": {"wavelength_nm": 620, "reflectance_percent": 42}, "interband_ε2": {"0.5 eV": 32, "0.75 eV": 14, "1 eV": 8.9, "1.25 eV": 15, "1.5 eV": 26, "2 eV": 12, "3 eV": 12, "5 eV": 8.1}, "colour_CIELAB": {"L*": 73, "a*": -6, "b*": 3, "C*": 6}, "sunlight_absorbed_by_an_opaque_piece_percent": 48, "daylight_through_a_10_nm_film_percent": 29, "absorption_of_a_small_sphere_in_water_um2_per_um3": {"400 to 700 nm": 15, "700 to 1350 nm": 7.3}, "mean_interband_ε2_from_800_to_2500_nm": 17}, "structure": {"cell": {"a": 6.621}, "sites": [["Sc", "4a", 0, 0, 0], ["Rh", "4c", 0.25, 0.25, 0.25], ["Pd", "4d", 0.75, 0.75, 0.75], ["Bi", "4b", 0.5, 0.5, 0.5]], "relaxed_in": "r²SCAN", "starting_structure": "a calculated one from the Alexandria database"}, "ground_state": {"method": "r²SCAN", "program": "dft", "energy_above_hull_meV_per_atom": 141, "magnetic_order": "none"}, "notes_on_the_results": {"notes": ["The mean ε₁ first rises through zero at 1.09 eV, but with an ε₂ of 11 that is too damped to count as a plasmon. The lowest zero that is sharp, or has little loss, is the plasmon at 12.92 eV.", "Up to 8 eV, the mean ε₂ of the transitions between bands has local peaks of 27 at 1.5 eV, 17 at 2.4 eV and 20 at 4.1 eV. It is already over 1 at 0.3 eV, the lowest energy that is looked at, so no onset is given. A clear window, in which it stays under 1 just above the plasmon, is looked for only where the plasmon lies under 5 eV.", "Between 0.5 and 5 eV, a small sphere of it in water absorbs with its most prominent peak at 1.05 eV, where its cross-section for each volume is 10 μm² per μm³ and ε is −2.9 + 11i. By 5 eV that cross-section has risen further, to 62. The sphere's plasmon needs ε₁ near −3.5 and a small ε₂."]}, "run_times": {"this_property": ["r²SCAN single point with independent-particle optics (4 atoms, 9×9×9 k-mesh, 68 bands, k·p interpolation between the k-points): 34 s on 4 vCPUs (Intel Xeon)."]}}